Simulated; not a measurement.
{"formula": "Ag2CuRhF6", "space_group": "P2_1/c", "property": "refractive index and optical absorption", "method": {"name": "r²SCAN by independent particles, moved to HSE06's gap, without excitons, local fields, phonons or spin–orbit coupling", "program": "dft"}, "notes": ["The onsets share the error of HSE06's gap. In our tests on 13 compounds of Ru, Rh or Os without moments, to which it gave under 2.3 eV, HSE06's gap was always wider than the measured one, by 0.35 eV on average.", "The remaining notes are on the crystal's structure and ground state.", "r²SCAN puts Cu's and Ag's filled d levels too high, so such a compound's gap is typically 1 to 2 eV too narrow, and can close."], "caution": "Some of these results are doubtful; see the notes after them.", "structure": {"cell": {"a": 5.7, "b": 5.65, "c": 9.772, "beta": 125.39}, "sites": [["Ag", "4e", 0.2386, 0.0431, 0.7483], ["Cu", "2a", 0, 0, 0], ["Rh", "2d", 0.5, 0, 0.5], ["F", "4e", 0.1694, 0.2041, 0.4561], ["F", "4e", 0.2507, 0.7121, 0.4531], ["F", "4e", 0.3422, 0.0126, 0.2531]], "relaxed_in": "r²SCAN", "starting_structure": "a calculated one from the Alexandria database"}, "values": {"refractive_index_at_long_wavelengths": 2.51, "electronic_permittivity": 6.31, "refractive_index_at_589_nm": 4.83, "refractive_index_at_589_nm_by_polarisation": {"nearly perpendicular to the ab plane": 4.81, "at 6° from a": 4.8, "along b": 4.88}, "birefringence_at_long_wavelengths": 0.013, "birefringence_at_589_nm": 0.071, "abbe_number": null, "onset_of_direct_absorption_at_1_per_μm_eV": 1.96, "onset_above_band_gap_eV": 0.5, "onset_of_direct_absorption_at_10_per_μm_eV": 2.02, "direct_absorption_at_589_nm_per_μm": 27, "efficiency_of_an_ideal_solar_cell_0.5_μm_thick_by_direct_absorption_percent": 16.6}, "ground_state": {"method": "r²SCAN", "program": "dft", "energy_above_hull_meV_per_atom": 68, "magnetic_order": "none"}, "notes_on_the_results": {"notes": ["The shift to HSE06's gap, of 1.11 eV, is probably set by d or f levels. It would then be false for the other transitions, and this spectrum far from the real one.", "Every transition is moved up by 1.11 eV, which makes the least direct gap 1.67 eV, as in HSE06. The band gap in HSE06 is 1.46 eV, and without phonons nothing is absorbed between the two.", "The transition across r²SCAN's least direct gap, at Γ, is forbidden or nearly so: its Kane energy 2|p|²/m is under 0.01 eV. No transition at that point up to 3.0 eV higher has a mean Kane energy of 1 eV.", "The polarisations' onsets lie close together: their spread, from where one reaches 1 per μm to where all do, is 0.03 eV.", "Up to 9 eV, the mean ε₂, smoothed by 0.1 eV, has peaks of 23 at 2.3 eV, 0.71 at 4.8 eV and 3.4 at 8.7 eV.", "Light of 589 nm lies above the direct gap, so the index there is the real part of a complex one, which we haven't tested and which can change fast with the wavelength. The mean index doesn't rise from 656 nm to 486, where it is 3.74 and 1.50, so it has no Abbe number.", "Sunlight (AM1.5G) offers 30.4 mA/cm² above the band gap of 1.46 eV, of which a film 500 nm thick on a mirror, with no reflection at its front, absorbs 15.7 by direct transitions. With only the radiative loss of a perfect absorber with that gap, a film's efficiency would be 16.6%. That is as uncertain as the absorption near the edge.", "The shift exceeds the gap that it corrects, so the strength of the absorption near the edge is uncertain."], "on_the_method": {"known_error": "In our test on pyrite, in which so large a shift was set by d levels, this method put the edge of absorption over 1 eV too high."}}, "run_times": {"this_property": ["HSE06 single point with band energies (20 atoms, 75 k-points, bands at 11 k-points): 51 s on 16 vCPUs (AMD EPYC).", "r²SCAN single point with independent-particle optics (20 atoms, 140 k-points, 70-point k-mesh for the optics, 183 bands, k·p interpolation between the k-points): 34 s on 16 vCPUs (AMD EPYC).", "r²SCAN single point with independent-particle optics (20 atoms, 140 k-points, 1 k-point for the optics, 36 empty bands): 21 s on 16 vCPUs (AMD EPYC).", "Together these used 28 vCPU-minutes."]}}